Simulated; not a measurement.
{"formula": "V5AlC2", "space_group": "Immm", "property": "Bader charges", "method": {"name": "r²SCAN, with Bader's analysis of the density", "program": "our DFT code", "known_error": "In our tests on over 100 crystals, our DFT code's and VASP's mean charges of an element differed by 0.01 e in the median, and by about 0.3 e at most, in perchlorates, where our DFT code's match a calculation with all the electrons."}, "notes": ["Sites are numbered by element in the order of the structure's list, and are given only where an element's atoms differ by 0.05 e or more.", "A Bader charge is not an oxidation state: in a salt it's usually smaller, and in an alloy it also counts how the atoms share the space.", "Our own script averages the atoms' charges, and gives any maximum of the density on a bond between two like atoms of a non-metal or metalloid to those atoms.", "Electrons between the atoms, as in an electride, count as an atom's unless the density has a maximum there."], "values": {"mean_charges_e": {"V": 0.79, "Al": -0.17, "C": -1.89}, "charges_of_unlike_sites_e": {"V1": 0.5, "V2": 0.86}, "mean_basin_volumes_Å3": {"V": 10.8, "Al": 14.8, "C": 11.3}}, "structure": {"cell": {"a": 3.055, "b": 5.414, "c": 11.054}, "sites": [["V", "2a", 0, 0, 0], ["V", "8l", 0, 0.2547, 0.3463], ["Al", "2d", 0.5, 0, 0.5], ["C", "4i", 0, 0, 0.1971]], "relaxed_in": "r²SCAN", "starting_structure": "a calculated one from the Alexandria database"}, "ground_state": {"method": "r²SCAN", "program": "our DFT code", "energy_above_hull_meV_per_atom": 90, "magnetic_order": "none"}, "run_times": {"this_property": ["Our DFT code, r²SCAN single point with Bader charges (8 atoms, 1,024 k-points): 32 s on 4 vCPUs (AMD EPYC)."]}}